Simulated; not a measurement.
{"formula": "Cu2Au", "space_group": "Pnma", "property": "relaxed structure and formation energy", "method": {"name": "r²SCAN", "program": "our DFT code", "known_error": "On alloys and other crystals with few anions or none in our tests, it missed measured formation enthalpies by 0.05 eV per atom and volumes by 1.5% on average. Its competing phases and elements may have used any of our builds. Put on one zero, their energies agreed within 0.13 meV per atom in nine of ten, but about one magnetic run in fifty ended in another state."}, "notes": ["A learned potential took the relaxation's first steps, and DFT finished it. No distortion of lower symmetry was looked for, except any that an order of spins or orbitals brings, so the crystal may be unstable against one.", "The values with spin–orbit coupling rest on a further run, with no atom moved. All the others leave it out. In our tests on six compounds, our DFT code and VASP differed by 0.01 eV per atom on average in the coupling's effect on the formation energy.", "The hull is built from a list of measured and predicted phases of these elements, in the same method. Most of those were relaxed by a learned potential and then loosely by DFT, which in a few left the potential's cell as it was.", "In our tests the cohesive energies of 22 transition metals missed by 0.4 eV per atom on average, and a compound carries its elements' errors in proportion.", "The states at the Fermi level are averaged over about 0.1 eV.", "A label such as Cu1 counts that element's sites, in the structure's order.", "The formation energy is relative to fcc Cu and fcc Au."], "values": {"formation_energy_eV_per_atom": -0.038, "energy_above_hull_meV_per_atom": 8, "cohesive_energy_eV_per_atom": 3.78, "band_gap_eV": 0.0, "states_at_fermi_level_per_eV_per_atom": 0.3, "unenhanced_sommerfeld_coefficient_mJ_per_K2_per_mol_of_atoms": 0.71, "density_g_per_cm3": 13.21, "volume_Å3_per_atom": 13.58, "magnetic_order": "none", "formation_energy_with_spin_orbit_eV_per_atom": -0.051, "band_gap_with_spin_orbit_eV": 0.0, "states_at_fermi_level_with_spin_orbit_per_eV_per_atom": 0.31, "dimensions_of_bonding": 3, "is_polar": false, "nearest_neighbours_Å": {"Cu–Cu": 2.6, "Cu–Au": 2.62}, "neighbours": {"Cu1": "7 Cu at 2.60 to 2.74 Å and 5 Au (2 at 2.63, 2 at 2.66 and 1 at 2.77 Å) [cuboctahedron]", "Cu2": "7 Cu at 2.60 to 2.74 Å and 5 Au at 2.62 to 2.72 Å [cuboctahedron]", "Au": "10 Cu at 2.62 to 2.77 Å and 2 Au at 2.83 Å [cuboctahedron]"}, "lowest_mixture_of_other_formulas": [{"formula": "Cu3Au", "space_group": "Pm-3m", "share_of_atoms": 0.667, "formation_energy_eV_per_atom": -0.041, "structure_is_from": "the Materials Project"}, {"formula": "CuAu", "space_group": "P4/mmm", "share_of_atoms": 0.333, "formation_energy_eV_per_atom": -0.055, "structure_is_from": "the Materials Project"}], "energy_above_that_mixture_meV_per_atom": 8}, "structure": {"cell": {"a": 5.336, "b": 3.82, "c": 7.993}, "sites": [["Cu", "4c", 0.1121, 0.25, 0.2464], ["Cu", "4c", 0.1282, 0.25, 0.9207], ["Au", "4c", 0.1384, 0.25, 0.5923]], "relaxed_in": "r²SCAN", "before_relaxation": {"source": "a calculated one from the Alexandria database", "space_group": "Pnma", "cell": {"a": 5.477, "b": 3.835, "c": 8.064}, "sites": [["Cu", "4c", 0.1141, 0.25, 0.2468], ["Cu", "4c", 0.1255, 0.25, 0.921], ["Au", "4c", 0.1379, 0.25, 0.592]]}}, "notes_on_the_results": {"notes": ["Another structure of this formula, one from Alexandria in space group Cmcm, lies 1 meV per atom below the crystal, which counts as a tie, and has nearly the same volume.", "No lower state came from starting with parallel spins."]}, "run_times": {"relaxation_and_ground_state": ["The learned potential PET-MAD, first guess at the structure, which DFT may not use (12 atoms): 14 s on 4 vCPUs (AMD EPYC).", "Our DFT code, r²SCAN single point, 4 runs (12 atoms): from 21 s (48 k-points, spin-polarised) to 38 s (210 k-points, spin-polarised, light settings) on 4 vCPUs (Intel Xeon), summing to 1.9 min.", "Our DFT code, r²SCAN single point (12 atoms, 560 k-points): 6 s on 16 vCPUs (AMD EPYC).", "Our DFT code, r²SCAN relaxation, 2 runs (12 atoms): 7 s (240 k-points, 6 steps) and 27 s (560 k-points, 5 steps) on 16 vCPUs.", "Our DFT code, r²SCAN single point with band energies (12 atoms, 288 k-points, bands at 244 k-points): 9 s on 16 vCPUs (AMD EPYC).", "Our DFT code, r²SCAN single point with density of states (12 atoms, 128 k-points, 1,024-point k-mesh for the density of states): 19 s on 16 vCPUs (Intel Xeon).", "Our DFT code, r²SCAN+SOC single point with density of states (12 atoms, 128 k-points, 1,024-point k-mesh for the density of states): 30 s on 16 vCPUs (AMD EPYC).", "Together these used 35 vCPU-minutes."]}}